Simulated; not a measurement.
{"formula": "C22H20Mn2N4O12P2", "space_group": "P-1", "property": "relaxed structure and formation energy", "method": {"name": "r²SCAN+rVV10", "program": "dft", "known_error": "On molecular and organic crystals with hydrogen in our tests, none with a Hubbard U, it put 14 formation energies 0.1 eV per atom below their measured enthalpies, and made volumes 5% too small, on average. Its competing phases and elements may have used any of our builds. Put on one zero, their energies agreed within 0.13 meV per atom in nine of ten, but about one magnetic run in fifty ended in another state."}, "notes": ["The hull is built from a list of measured and predicted phases of these elements, in the same method. Most of those were relaxed by a learned potential and then loosely by DFT, which in a few left the potential's cell as it was.", "In our tests the cohesive energies of 22 transition metals missed by 0.4 eV per atom on average, and a compound carries its elements' errors in proportion.", "The formation energy leaves out zero-point energy, which matters with so much hydrogen.", "An organic compound can lie far above the hull and still keep, since its bonds change only over high barriers.", "The groups are judged by their atoms' distances, and leave out bonds to metals.", "A label such as N1 counts that element's sites, in the structure's order.", "Our list of phases has no other structure of this formula, so none was compared.", "Without a U, the gap in r²SCAN+rVV10 of a compound with moments on an open d shell can be several times too narrow.", "r²SCAN+rVV10 can choose the wrong magnetic order, or give one to a crystal that really has none."], "values": {"formation_energy_eV_per_atom": -0.609, "energy_above_hull_meV_per_atom": 183, "cohesive_energy_eV_per_atom": 5.19, "band_gap_eV": 1.39, "gap_is_direct": false, "least_direct_gap_eV": 1.41, "density_g_per_cm3": 1.84, "volume_Å3_per_atom": 10.26, "magnetic_order": "antiferromagnetic", "kind_of_order_is_decided_in_this_method": true, "net_moment_μB_per_formula_unit": 0.0, "covalent_groups_of_non_metals_per_formula_unit": {"C10H8N2": 2, "H2PO4": 2, "C2O4": 1}, "dimensions_of_bonding": 1, "is_polar": false, "nearest_neighbours_Å": {"H–O": 0.99, "H–C": 1.08, "C–O": 1.24, "N–C": 1.34, "P–O": 1.5, "Mn–O": 2.07}, "neighbours": {"N1 and N2": "2 C at 1.34 to 1.35 Å (119° apart) and 1 Mn at 2.20 to 2.30 Å", "H1, H2, H4, H5, H6, H7, H9 and H10": "1 C at 1.08 Å", "H3 and H8": "1 O at 0.99 to 1.00 Å, facing 1 O at 1.60 to 1.68 Å (O–H···O 164 to 174°)", "Mn": "4 O at 2.07 to 2.23 Å and 2 N at 2.20 and 2.30 Å [MnO₄N₂ octahedron, angles 74 to 104°]", "C1, C4, C7, C8, C10 and C11": "1 H at 1.08 Å and 2 C at 1.38 to 1.40 Å (C–C–C 118 to 119°)", "C2 and C6": "1 N at 1.34 to 1.35 Å and 2 C at 1.39 to 1.48 Å", "C3": "2 O at 1.24 and 1.27 Å (127° apart) and 1 C at 1.55 Å", "C5 and C9": "1 H at 1.08 Å, 1 N at 1.34 Å and 1 C at 1.39 Å (N–C–C 123°)", "P": "4 O at 1.50 to 1.59 Å", "O1 and O2": "1 C at 1.24 to 1.27 Å and 1 Mn at 2.20 to 2.23 Å (C–O–Mn 114 to 116°)", "O3 and O4": "1 P at 1.50 to 1.52 Å and 1 Mn at 2.07 to 2.13 Å (P–O–Mn 131 to 139°)", "O5 and O6": "1 H at 0.99 to 1.00 Å and 1 P at 1.57 to 1.59 Å"}, "lowest_mixture_of_other_formulas": [{"formula": "(NH4)2HPO4", "space_group": "P2_1/c", "share_of_atoms": 0.516, "formation_energy_eV_per_atom": -1.097, "structure_is_from": "the Materials Project"}, {"formula": "C", "share_of_atoms": 0.355}, {"formula": "MnO(OH)", "space_group": "P2_1/c", "share_of_atoms": 0.129, "formation_energy_eV_per_atom": -1.754, "structure_is_from": "the Materials Project"}], "energy_above_that_mixture_meV_per_atom": 183}, "structure": {"cell": {"a": 7.841, "b": 9.284, "c": 9.383, "alpha": 94.81, "beta": 99.55, "gamma": 107.52}, "sites": [["N", "2i", 0.0543, 0.2947, 0.1304], ["N", "2i", 0.2188, 0.9338, 0.8105], ["H", "2i", 0.0874, 0.3701, 0.736], ["H", "2i", 0.1424, 0.8621, 0.2171], ["H", "2i", 0.2475, 0.7697, 0.4306], ["H", "2i", 0.2643, 0.4957, 0.2007], ["H", "2i", 0.2737, 0.0684, 0.1663], ["H", "2i", 0.2968, 0.5516, 0.9479], ["H", "2i", 0.3628, 0.04, 0.6626], ["H", "2i", 0.4141, 0.3819, 0.4006], ["H", "2i", 0.4464, 0.734, 0.1623], ["H", "2i", 0.5052, 0.2785, 0.101], ["Mn", "2i", 0.0027, 0.2577, 0.3499], ["C", "2i", 0.0495, 0.7814, 0.1272], ["C", "2i", 0.0586, 0.8052, 0.9837], ["C", "2i", 0.0704, 0.9839, 0.457], ["C", "2i", 0.0795, 0.3474, 0.8465], ["C", "2i", 0.1784, 0.4189, 0.1046], ["C", "2i", 0.1952, 0.9392, 0.9493], ["C", "2i", 0.1959, 0.4493, 0.9647], ["C", "2i", 0.2965, 0.0633, 0.0555], ["C", "2i", 0.3454, 0.0499, 0.7749], ["C", "2i", 0.4269, 0.1832, 0.0172], ["C", "2i", 0.4528, 0.1766, 0.8742], ["P", "2i", 0.2928, 0.584, 0.5393], ["O", "2i", 0.1063, 0.862, 0.4759], ["O", "2i", 0.1365, 0.0781, 0.378], ["O", "2i", 0.1583, 0.6047, 0.629], ["O", "2i", 0.253, 0.4229, 0.4621], ["O", "2i", 0.308, 0.6918, 0.4158], ["O", "2i", 0.4852, 0.6353, 0.6446]], "relaxed_in": "r²SCAN+rVV10", "before_relaxation": {"source": "a measured one from the Crystallography Open Database", "space_group": "P-1", "cell": {"a": 7.999, "b": 9.33, "c": 9.502, "alpha": 95.09, "beta": 97.8, "gamma": 108.46}, "sites": [["N", "2i", 0.0569, 0.2981, 0.1318], ["N", "2i", 0.2143, 0.9328, 0.8091], ["H", "2i", 0.1044, 0.3697, 0.7601], ["H", "2i", 0.1142, 0.8455, 0.197], ["H", "2i", 0.2539, 0.7529, 0.4278], ["H", "2i", 0.2581, 0.4887, 0.1819], ["H", "2i", 0.2729, 0.0571, 0.1454], ["H", "2i", 0.2919, 0.5381, 0.9536], ["H", "2i", 0.3611, 0.0486, 0.6812], ["H", "2i", 0.4518, 0.3904, 0.4049], ["H", "2i", 0.4604, 0.7505, 0.1535], ["H", "2i", 0.4962, 0.256, 0.0838], ["Mn", "2i", 0.004, 0.2588, 0.353], ["C", "2i", 0.037, 0.7762, 0.1209], ["C", "2i", 0.0516, 0.8009, 0.9807], ["C", "2i", 0.0686, 0.9842, 0.4558], ["C", "2i", 0.0924, 0.3514, 0.8534], ["C", "2i", 0.1817, 0.4204, 0.1048], ["C", "2i", 0.1911, 0.9357, 0.9474], ["C", "2i", 0.2032, 0.4509, 0.9679], ["C", "2i", 0.2934, 0.0562, 0.0513], ["C", "2i", 0.3436, 0.0499, 0.776], ["C", "2i", 0.4253, 0.1747, 0.0148], ["C", "2i", 0.4509, 0.171, 0.8741], ["P", "2i", 0.2917, 0.5871, 0.5356], ["O", "2i", 0.1057, 0.8648, 0.474], ["O", "2i", 0.1313, 0.0776, 0.3751], ["O", "2i", 0.1594, 0.608, 0.6248], ["O", "2i", 0.251, 0.4282, 0.4575], ["O", "2i", 0.3143, 0.6975, 0.4175], ["O", "2i", 0.477, 0.6357, 0.6368]]}}, "measured": ["Measured at an unlisted temperature: a = 7.999 Å, b = 9.330 Å, c = 9.502 Å, α = 95.09°, β = 97.80° and γ = 108.46° (Duan et al., CrystEngComm, 2013; COD 7209931). The relaxed volume is 3.6% smaller. In the measured cell, the relaxed fractional coordinates put every atom but H within 0.11 Å of its measured place, and every H within 0.29 Å. A measured place of H is often rough, above all where it was found with X-rays, which hardly see H and put it too near the atom that it is bonded to."], "notes_on_the_results": {"notes": ["DFT reaches this structure both by itself and after a learned potential has taken the relaxation's first steps. No distortion of lower symmetry was looked for, except any that an order of spins or orbitals brings, so the crystal may be unstable against one.", "Through its 2 N and 4 O, Mn shares corners with 2 P. Through its 4 O, P shares corners with 2 Mn. That count leaves out C.", "The strongest bonds, judged by their lengths, form chains, and the shortest contact between those is H–O at 1.60 Å. Between atoms other than H it is O–O at 2.60 Å.", "The formation energy is relative to N₂ molecules, H₂ molecules, antiferromagnetic δ-Mn (lower in r²SCAN+rVV10 than its usual form), graphite, black P (measured enthalpies usually start from red P or else from white P, which lies higher) and O₂ molecules.", "The band gap is indirect, from the zone-boundary point k = (0, 0, 0.5) to a point near k = (0.36, 0.36, −0.04). The least direct gap lies at the zone-boundary point k = (0, 0, 0.5). Here k is in the reciprocal axes of the conventional cell."]}, "run_times": {"relaxation_and_ground_state": ["The learned potential PET-OMat, first guess at the structure, which DFT may not use (62 atoms): 21 s on 4 vCPUs (Intel Xeon).", "r²SCAN+rVV10 single point, 23 runs (spin-polarised): from 11 s (62 atoms, 12 k-points, light settings) to 47 s (124 atoms, 6 k-points, light settings) on 16 vCPUs, summing to 7.2 min.", "r²SCAN+rVV10 relaxation, 5 runs (62 atoms, spin-polarised): from 18 s (18 k-points, 2 steps) to 2.6 min (60 k-points, 2 steps) on 16 vCPUs, summing to 5.5 min.", "r²SCAN+rVV10 single point with band energies, 2 runs (62 atoms, 60 k-points, spin-polarised): 2.2 min (bands at 38 k-points) and 3.3 min (bands at 77 k-points) on 16 vCPUs (AMD EPYC).", "Together these used 4.9 vCPU-hours."]}}